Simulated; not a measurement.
{"formula": "BaCeI4", "space_group": "C2/c", "property": "electric field gradients and quadrupole couplings", "method": {"name": "r²SCAN+U (U = 1 eV on Ce)", "program": "dft", "known_error": "In our tests on 74 crystals, none a known magnet or with a U, 83 quadrupole couplings lay typically 10% from the measured ones, but small ones can be far off, and in four salts with nearly degenerate d orbitals Fe's Mössbauer splittings were mostly 1.6 to 3 times too large."}, "notes": ["The gradients are for atoms at rest. Vzz is the tensor's principal value of largest size. A coupling is the size of eQVzz/h, for the isotope's tabulated quadrupole moment Q (Stone, IAEA, INDC(NDS)-0833, 2021). A site's number counts its element's sites in the structure's order.", "Spin–orbit coupling is left out, which can move the gradients at and beside Ce and I. In our tests it moved some heavy elements' by next to nothing, and Bi's in Bi₂Se₃ by over half.", "The gradients are those of the magnetic state, whose order, uneven filling of the orbitals or slight distortion can give a site a gradient or an asymmetry that the structure's symmetry forbids. Where it makes a site's atoms differ, the largest is given. An NQR line leaves out the hyperfine field of that order, which would split it.", "The remaining notes are on the crystal's structure and ground state.", "r²SCAN+U can choose the wrong magnetic order, or give one to a crystal that really has none."], "caution": "Some of these results are doubtful; see the notes after them.", "structure": {"cell": {"a": 10.498, "b": 15.265, "c": 7.547, "beta": 122.84}, "sites": [["Ba", "4e", 0, 0.1353, 0.25], ["Ce", "4e", 0, 0.5002, 0.25], ["I", "8f", 0.1164, 0.3256, 0.5849], ["I", "8f", 0.2022, 0.0622, 0.7758]], "relaxed_in": "r²SCAN+U (U = 1 eV on Ce)", "starting_structure": "a measured one from the Crystallography Open Database"}, "values": {"sites": {"Ba": {"Vzz_1e21_V_per_m2": 4.1, "asymmetry": 0.67, "isotope": "137Ba", "quadrupole_coupling_size_MHz": 23.4, "highest_NQR_line_MHz": 12.5}, "Ce": {"Vzz_1e21_V_per_m2": null}, "I1": {"Vzz_1e21_V_per_m2": 8.7, "asymmetry": 0.09, "isotope": "127I", "quadrupole_coupling_size_MHz": 145, "highest_NQR_line_MHz": 43.3}, "I2": {"Vzz_1e21_V_per_m2": -11.4, "asymmetry": 0.68, "isotope": "127I", "quadrupole_coupling_size_MHz": 190, "highest_NQR_line_MHz": 53.1}}}, "ground_state": {"method": "r²SCAN+U", "program": "dft", "energy_above_hull_meV_per_atom": 0, "magnetic_order": "antiferromagnetic", "kind_of_order_is_decided_in_this_method": false}, "notes_on_the_results": {"notes": ["In 10²¹ V/m², Vzz comes out as +3.02 (asymmetry 0.61) at Ce. That isn't given as a value, since the f shell may be partly filled, and this calculation can't be relied on for which of its orbitals are filled.", "By Löwdin's projections, I1's p orbital along the axis of Vzz holds 1.74 electrons, and the two across it 1.81 each on average; I2's p orbital along the axis of Vzz holds 1.84 electrons, and the two across it 1.75 each on average. These counts move charge from anions to cations, so they compare only between sites with like neighbours, and to about 0.03 electron. In our tests an imbalance of under 0.2 electron followed the gradient poorly.", "At Ba, a coarser mesh of k-points may change the gradient by up to a quarter, or by 0.04 × 10²¹ V/m² where it is small.", "The remaining notes are on the crystal's structure and ground state.", "Its volume ends 6% larger than in the measured structure from which it began, which is beyond the usual error.", "The magnetic order is undecided, since the lowest states are too close to rank with confidence.", "An order of the f orbitals shifts atoms by up to 0.01 Å, which is averaged out in the structure that is given.", "The electrons with a U may settle in several states, and this is the lowest that a search found in this cell.", "The crystal comes out as a metal with its U, which suits insulators: a U favours moments, and an order of charges or orbitals that would open a gap can be missed."]}, "run_times": {"this_property": ["r²SCAN+U single point with electric field gradients (24 atoms, 196 k-points, spin-polarised): 4.1 min on 32 vCPUs (AMD EPYC).", "r²SCAN+U single point with electric field gradients (24 atoms, 100 k-points, spin-polarised): 3.2 min on 16 vCPUs (AMD EPYC).", "r²SCAN+U single point (24 atoms, 144 k-points, spin-polarised): 5.9 min on 32 vCPUs (AMD EPYC).", "Together these used 6.2 vCPU-hours."]}}